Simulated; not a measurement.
{"formula": "C11H17CoNO7S2", "space_group": "C2/c", "property": "electric field gradients and quadrupole couplings", "method": {"name": "r²SCAN+rVV10", "program": "dft", "known_error": "In our tests on 74 crystals, none a known magnet or with a U, 83 quadrupole couplings lay typically 10% from the measured ones, but small ones can be far off, and in four salts with nearly degenerate d orbitals Fe's Mössbauer splittings were mostly 1.6 to 3 times too large."}, "notes": ["The gradients are for atoms at rest. Vzz is the tensor's principal value of largest size. A coupling is the size of eQVzz/h, for the isotope's tabulated quadrupole moment Q (Stone, IAEA, INDC(NDS)-0833, 2021). A site's number counts its element's sites in the structure's order.", "The gradients are those of the magnetic state, whose order, uneven filling of the orbitals or slight distortion can give a site a gradient or an asymmetry that the structure's symmetry forbids. Where it makes a site's atoms differ, the largest is given. An NQR line leaves out the hyperfine field of that order, which would split it.", "Our tests had no ²H, and no ¹⁴N in a molecule. Where water or a CH₃, NH₃ or NH₄ group turns, a measured coupling is an average, and can be far smaller.", "The remaining notes are on the crystal's structure and ground state.", "Without a U, the gap in r²SCAN+rVV10 of a compound with moments on an open d shell can be several times too narrow.", "r²SCAN+rVV10 can choose the wrong magnetic order, or give one to a crystal that really has none."], "caution": "Some of these results are doubtful; see the notes after them.", "values": {"sites": {"N": {"Vzz_1e21_V_per_m2": -7.49, "asymmetry": 0.28, "isotope": "14N", "quadrupole_coupling_size_MHz": 3.7, "highest_NQR_line_MHz": 3.03}, "H1": {"Vzz_1e21_V_per_m2": 2.84, "asymmetry": 0.06, "isotope": "2H", "quadrupole_coupling_size_MHz": 0.196, "highest_NQR_line_MHz": 0.15}, "H2": {"Vzz_1e21_V_per_m2": 2.8, "asymmetry": 0.04, "isotope": "2H", "quadrupole_coupling_size_MHz": 0.193, "highest_NQR_line_MHz": 0.147}, "H3": {"Vzz_1e21_V_per_m2": 2.8, "asymmetry": 0.04, "isotope": "2H", "quadrupole_coupling_size_MHz": 0.194, "highest_NQR_line_MHz": 0.147}, "H4": {"Vzz_1e21_V_per_m2": 2.89, "asymmetry": 0.13, "isotope": "2H", "quadrupole_coupling_size_MHz": 0.2, "highest_NQR_line_MHz": 0.156}, "H5": {"Vzz_1e21_V_per_m2": 2.63, "asymmetry": 0.03, "isotope": "2H", "quadrupole_coupling_size_MHz": 0.182, "highest_NQR_line_MHz": 0.138}, "H6": {"Vzz_1e21_V_per_m2": 2.76, "asymmetry": 0.04, "isotope": "2H", "quadrupole_coupling_size_MHz": 0.191, "highest_NQR_line_MHz": 0.145}, "H7": {"Vzz_1e21_V_per_m2": 2.72, "asymmetry": 0.03, "isotope": "2H", "quadrupole_coupling_size_MHz": 0.188, "highest_NQR_line_MHz": 0.142}, "H8": {"Vzz_1e21_V_per_m2": 2.77, "asymmetry": 0.03, "isotope": "2H", "quadrupole_coupling_size_MHz": 0.192, "highest_NQR_line_MHz": 0.145}, "H9": {"Vzz_1e21_V_per_m2": 2.72, "asymmetry": 0.03, "isotope": "2H", "quadrupole_coupling_size_MHz": 0.188, "highest_NQR_line_MHz": 0.142}, "Co": {"Vzz_1e21_V_per_m2": -15.3, "asymmetry": 0.41, "Vzz_axis": "towards a neighbouring O", "isotope": "59Co", "quadrupole_coupling_size_MHz": 156, "highest_NQR_line_MHz": 32.8}, "C1": {"Vzz_1e21_V_per_m2": 3.79, "asymmetry": 0.06}, "C2": {"Vzz_1e21_V_per_m2": 2.39, "asymmetry": 0.22}, "C3": {"Vzz_1e21_V_per_m2": 2.34, "asymmetry": 0.89}, "C4": {"Vzz_1e21_V_per_m2": 3.63, "asymmetry": 0.15}, "C5": {"Vzz_1e21_V_per_m2": 3.42, "asymmetry": 0.22}, "C6": {"Vzz_1e21_V_per_m2": 2.34, "asymmetry": 0.05}, "O1": {"Vzz_1e21_V_per_m2": -12.7, "asymmetry": 0.63, "isotope": "17O", "quadrupole_coupling_size_MHz": 7.84, "highest_NQR_line_MHz": 2.2}, "O2": {"Vzz_1e21_V_per_m2": 16.6, "asymmetry": 0.14, "isotope": "17O", "quadrupole_coupling_size_MHz": 10.3, "highest_NQR_line_MHz": 3.08}, "O3": {"Vzz_1e21_V_per_m2": -11.2, "asymmetry": 0.76, "isotope": "17O", "quadrupole_coupling_size_MHz": 6.94, "highest_NQR_line_MHz": 1.91}, "O4": {"Vzz_1e21_V_per_m2": -13.9, "asymmetry": 0.42, "isotope": "17O", "quadrupole_coupling_size_MHz": 8.61, "highest_NQR_line_MHz": 2.5}, "S": {"Vzz_1e21_V_per_m2": -20.3, "asymmetry": 0.39, "isotope": "33S", "quadrupole_coupling_size_MHz": 34.1, "highest_NQR_line_MHz": 17.5}}}, "structure": {"cell": {"a": 9.657, "b": 11.327, "c": 14.412, "beta": 104}, "sites": [["N", "4e", 0, 0.1485, 0.25], ["H", "4e", 0, 0.8114, 0.25], ["H", "8f", 0.0208, 0.3478, 0.6026], ["H", "8f", 0.0503, 0.2542, 0.9958], ["H", "8f", 0.0789, 0.452, 0.7871], ["H", "8f", 0.1353, 0.2392, 0.568], ["H", "8f", 0.1813, 0.0769, 0.6868], ["H", "8f", 0.179, 0.1102, 0.4283], ["H", "8f", 0.2011, 0.0199, 1.0034], ["H", "8f", 0.2197, 0.4851, 0.0961], ["Co", "4e", 0, 0.3247, 0.25], ["C", "4e", 0, 0.9071, 0.25], ["C", "8f", 0.0457, 0.2993, 0.5434], ["C", "8f", 0.0974, 0.0912, 0.2157], ["C", "8f", 0.1007, 0.0314, 0.7141], ["C", "8f", 0.1974, 0.1747, 0.1825], ["C", "8f", 0.2509, 0.4626, 0.5409], ["O", "4e", 0, 0.4983, 0.25], ["O", "8f", 0.1463, 0.3308, 0.3893], ["O", "8f", 0.168, 0.2833, 0.188], ["O", "8f", 0.2013, 0.3656, 0.8478], ["S", "8f", 0.0932, 0.4036, 0.463]], "relaxed_in": "r²SCAN+rVV10", "starting_structure": "a measured one from the Crystallography Open Database"}, "ground_state": {"method": "r²SCAN+rVV10", "program": "dft", "energy_above_hull_meV_per_atom": 210, "magnetic_order": "ferromagnetic", "kind_of_order_is_decided_in_this_method": false}, "notes_on_the_results": {"notes": ["By Löwdin's projections, Co's d orbitals hold 7.26 electrons, and dxy + dx²−y² − (dxz + dyz)/2 − dz² is −0.75, with z along the axis of Vzz. These counts move charge from anions to cations, so they compare only between sites with like neighbours, and to about 0.03 electron. A positive imbalance makes Vzz more positive, but uneven p orbitals, which aren't counted, often outweigh it.", "Where the asymmetry is near 1, Vzz's sign and axis say little.", "The remaining notes are on the crystal's structure and ground state.", "The magnetic order is undecided, since the lowest states are too close to rank with confidence. The spins lie 7.4 Å or more apart and hardly couple, so they would be paramagnetic at all but the lowest temperatures."]}, "run_times": {"this_property": ["r²SCAN+rVV10 single point with electric field gradients (78 atoms, 48 k-points, spin-polarised): 54 s on 16 vCPUs (AMD EPYC).", "r²SCAN+rVV10 single point (78 atoms, 48 k-points, spin-polarised): 2.8 min on 16 vCPUs (Intel Xeon).", "Together these used 59 vCPU-minutes."]}}